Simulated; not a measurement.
{"formula": "Zr12ZnIn3", "space_group": "P4/mmm", "property": "orbital make-up of the electronic states", "method": {"name": "r²SCAN, with Löwdin's projections of the states", "program": "our DFT code", "known_error": "In our tests on 61 crystals, our DFT code and VASP agreed within 0.05 eV on a centre and 1 point on a share nine times in ten, but another choice of orbitals often changes a share by 10 to 60% of itself, and typically moves a centre by 0.1 eV, or by 0.3 for an early metal's d and 0.7 for a metal's p."}, "notes": ["Our DFT code projects the states on free atoms' orbitals, made orthogonal by Löwdin's method, and our own script averages over energy, so counts and shares are approximate.", "A shell's centre is the mean energy of the middle 80% of its filled states, over all its element's atoms, and its marks are the means around their 10% and 90% points. Its count includes its share of the bonds, so a formally empty shell has one too.", "In our tests against measurement (in arXiv:1505.05245 and arXiv:2007.11150), r²SCAN put the d states of Zn and Cd 1.6 to 3.2 eV too high.", "Energies are from the Fermi level, and states are counted down to −17 eV. A shell may have gaps between its marks, so its centre is a mean and needn't be a level. Weight in a distant band can pull a mark far out, and the centre too.", "Densities of states are of both spins, and are converged to about 5%, except beside narrow peaks and in dips. Those at the Fermi level are averaged over about 0.1 eV, so beside a steep edge they take in its tail.", "The rest of the states lies in shells that aren't named, such as most elements' outer s, or in no orbital, as between the atoms. Most metals' empty p shells aren't projected on, so their neighbours' counts and shares take in part of that weight.", "These states are calculated without spin–orbit coupling, which would split In 5p."], "values": {"filled_shells": {"Zr 4d": {"electrons_per_atom": 3.1, "centre_eV": -1.38, "lower_mark_eV": -3.5, "upper_mark_eV": -0.3}, "Zn 3d": {"electrons_per_atom": 9.9, "centre_eV": -6.76, "lower_mark_eV": -6.8, "upper_mark_eV": -6.7}, "In 5s": {"electrons_per_atom": 1.1, "centre_eV": -6.28, "lower_mark_eV": -7.1, "upper_mark_eV": -4.5}, "In 5p": {"electrons_per_atom": 2.5, "centre_eV": -2.31, "lower_mark_eV": -3.8, "upper_mark_eV": -0.9}}, "states_at_the_fermi_level_per_eV_per_atom": 0.86, "mean_states_per_eV_per_atom_in_ranges_from_the_fermi_level": {"−1.5 to 0 eV": 1.05, "−0.3 to 0 eV": 0.86, "0 to 0.3 eV": 0.63, "0 to 1.5 eV": 0.89}, "shares_at_the_fermi_level_percent": {"Zr 4d": 85, "In 5p": 4, "the rest": 10}, "states_at_the_fermi_level_per_eV_per_atom_of_its_element": {"Zr 4d": 0.98, "Zn 3d": 0.018, "In 5s": 0.015, "In 5p": 0.18}}, "structure": {"cell": {"a": 4.439, "c": 17.714}, "sites": [["Zr", "1a", 0, 0, 0], ["Zr", "1b", 0, 0, 0.5], ["Zr", "2g", 0, 0, 0.2463], ["Zr", "4i", 0, 0.5, 0.1196], ["Zr", "4i", 0, 0.5, 0.3734], ["Zn", "1c", 0.5, 0.5, 0], ["In", "1d", 0.5, 0.5, 0.5], ["In", "2h", 0.5, 0.5, 0.2461]], "relaxed_in": "r²SCAN", "starting_structure": "a calculated one from the Alexandria database"}, "ground_state": {"method": "r²SCAN", "program": "our DFT code", "energy_above_hull_meV_per_atom": 10, "magnetic_order": "none"}, "notes_on_the_results": {"notes": ["Within 1.5 eV of the Fermi level the density of states, per eV and atom and averaged over about 0.1 eV, is highest (1.68) at +0.65 eV. It stays above half of that from +0.33 to +1.03 eV. Within 1.5 eV of the Fermi level it is lowest (0.19) at the upper end of that range."]}, "run_times": {"this_property": ["Our DFT code, r²SCAN single point with density of states (16 atoms, 192 k-points, 900-point k-mesh for the density of states): 34 s on 16 vCPUs (AMD EPYC)."]}}